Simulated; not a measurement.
{"formula": "RuPt", "space_group": "R-3m", "property": "plasma frequency and Fermi velocity", "method": {"name": "r²SCAN", "program": "The DFT code and BoltzTraP2 26.3.1", "known_error": "In our tests on 28 metals, its plasma frequencies missed the measured ones by 13% in the median and were mostly too high, most of all in the magnets Fe and FeSn, at 1.7 and 2.6 times the measured."}, "notes": ["BoltzTraP2 interpolated the bands from 338 irreducible k-points. The sums over the Fermi surface are at 300 K, without spin–orbit coupling. The plasma frequency is Drude's, unscreened. All electrons are taken to have one mean free path λ, which isn't calculated. Correlations that make electrons heavier are left out."], "caution": "The crystal's structure or ground state is in some doubt; see the notes after the results.", "structure": {"cell": {"a": 2.717, "c": 27.117}, "sites": [["Ru", "6c", 0, 0, 0.1292], ["Pt", "6c", 0, 0, 0.3778]], "relaxed_in": "r²SCAN", "starting_structure": "a calculated one from the Alexandria database"}, "values": {"plasma_frequency_eV": 7.74, "rms_fermi_velocity_1e5_m_per_s": 6.21, "resistivity_times_mean_free_path_1e-16_ohm_m2": 5.37, "lowest_plasma_frequency_eV": 4.86, "highest_plasma_frequency_eV": 8.83, "resistivity_times_mean_free_path_along_best_axis_1e-16_ohm_m2": 4.09, "resistivity_times_mean_free_path_along_worst_axis_1e-16_ohm_m2": 14.5}, "ground_state": {"method": "r²SCAN", "program": "dft", "energy_above_hull_meV_per_atom": 26, "magnetic_order": "none"}, "notes_on_the_results": {"notes": ["The plasma frequency is 8.83 eV in the ab plane and 4.86 along c, with a root mean square of 7.74. On their own k-mesh, these sums have 0.86 states per eV and atom at the Fermi level.", "The resistivity times λ is 4.09 × 10⁻¹⁶ Ω m² in the ab plane and 14.5 along c, with a harmonic mean of 5.37.", "The remaining notes are on the crystal's structure and ground state.", "The crystal lies 26 meV per atom above another structure of this formula, one from Alexandria in space group P4/nmm."]}, "run_times": {"this_property": ["r²SCAN single point with band energies, 3 runs (4 atoms, 784 k-points): from 12 s (bands at 160 k-points) to 17 s (bands at 338 k-points) on 4 vCPUs (Intel Xeon), summing to 45 s.", "BoltzTraP2, band interpolation and Boltzmann transport, 2 runs (4 atoms, 9 bands): 15 s (338 irreducible k-points) and 16 s (160 irreducible k-points) on 4 vCPUs (AMD EPYC).", "Together these used 5.1 vCPU-minutes."]}}